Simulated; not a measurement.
{"formula": "CsPO2F2", "space_group": "Pnma", "property": "Bader charges", "method": {"name": "r²SCAN, with Bader's analysis of the density", "program": "our DFT code", "known_error": "In our tests on over 100 crystals, our DFT code's and VASP's mean charges of an element differed by 0.01 e in the median, and by about 0.3 e at most, in perchlorates, where our DFT code's match a calculation with all the electrons."}, "notes": ["A Bader charge is not an oxidation state: in a salt it's usually smaller, and in an alloy it also counts how the atoms share the space.", "Our own script averages the atoms' charges, and gives any maximum of the density on a bond between two like atoms of a non-metal or metalloid to those atoms.", "The remaining notes are on the crystal's structure and ground state.", "The gap in r²SCAN is typically 20 to 30% too narrow, by our tests."], "values": {"mean_charges_e": {"Cs": 0.93, "P": 3.87, "O": -1.55, "F": -0.85}, "mean_basin_volumes_Å3": {"Cs": 36.4, "P": 3.1, "O": 20.0, "F": 17.1}}, "structure": {"cell": {"a": 8.315, "b": 6.882, "c": 8.019}, "sites": [["Cs", "4c", 0.1328, 0.25, 0.1432], ["P", "4c", 0.1197, 0.25, 0.6814], ["O", "8d", 0.1188, 0.0619, 0.7699], ["F", "4c", 0.2643, 0.25, 0.5535], ["F", "4c", 0.4811, 0.25, 0.9528]], "relaxed_in": "r²SCAN", "starting_structure": "a measured one from the Crystallography Open Database"}, "ground_state": {"method": "r²SCAN", "program": "our DFT code", "energy_above_hull_meV_per_atom": 0, "magnetic_order": "none"}, "run_times": {"this_property": ["Our DFT code, r²SCAN single point with Bader charges (24 atoms, 96 k-points): 16 s on 16 vCPUs (AMD EPYC)."]}}